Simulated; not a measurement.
{"formula": "BaAg2GeTeS3", "space_group": "P1", "property": "band gap", "method": {"name": "HSE06, without phonons or spin–orbit coupling, but for the values that name the coupling", "program": "dft", "known_error": "In our tests on 80 compounds of Cu or Ag, HSE06 missed the measured gap by 0.35 eV on average, and was usually too narrow."}, "notes": ["The change that spin–orbit coupling makes to the gap is from HSE06 made self-consistent with it.", "Coordinates of k are in the reciprocal axes of the conventional cell."], "values": {"band_gap_eV": 1.31, "gap_type": "direct", "valence_top_at": "zone-boundary point k = (0.5, 0.5, −0.5)", "conduction_bottom_at": "zone-boundary point k = (0.5, 0.5, −0.5)", "least_direct_gap_eV": 1.31, "band_gap_with_spin_orbit_eV": 1.3, "least_direct_gap_with_spin_orbit_eV": 1.3}, "structure": {"cell": {"a": 6.277, "b": 6.355, "c": 6.509, "alpha": 112.88, "beta": 114.03, "gamma": 98.78}, "sites": [["Ag", "1a", 0, 0, 0], ["Ag", "1a", 0.4074, 0.3532, 0.0298], ["Ba", "1a", 0.2233, 0.6607, 0.5462], ["Ge", "1a", 0.6632, 0.1142, 0.4728], ["Te", "1a", 0.0145, 0.497, 0.9019], ["S", "1a", 0.3162, 0.1445, 0.4726], ["S", "1a", 0.6607, 0.1095, 0.1278], ["S", "1a", 0.7252, 0.79, 0.5029]], "relaxed_in": "r²SCAN+rVV10", "starting_structure": "a calculated one from the Open Quantum Materials Database"}, "ground_state": {"method": "r²SCAN+rVV10", "program": "dft", "energy_above_hull_meV_per_atom": 50, "band_gap_eV": 0.73, "band_gap_with_spin_orbit_eV": 0.72, "magnetic_order": "none"}, "run_times": {"this_property": ["HSE06 single point with band energies, 2 runs (8 atoms): 25 s (3×3×3 k-mesh, bands at 1 k-point) and 46 s (80 k-points, bands at 2 k-points) on 16 vCPUs (AMD EPYC).", "HSE06+SOC single point with band energies (8 atoms, 3×3×3 k-mesh, bands at 1 k-point): 2.0 min on 16 vCPUs (AMD EPYC).", "Together these used 51 vCPU-minutes."]}}